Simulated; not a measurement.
{"property": "core-level binding energies and their shifts (XPS)", "surface": "amorphous SiO₂ with 4.1 F per nm²", "species": "MoOCl4 (tetrachlorooxomolybdenum), after a reaction on the surface. It is split into Cl3MoO (bonded to the surface's O) and Cl (bonded to the surface's Si). Within the adsorbate 1 Mo–Cl bond opened. Within the slab 1 Si–O bond opened.", "structure_from": "r²SCAN+rVV10 in our DFT code relaxed it, after a search with a learned potential. That search was for the whole adsorbate and met this product on the way, so other products may lie lower, and the barrier to it wasn't calculated. In that functional it lies at -0.93 eV from the clean slab and the free adsorbate.", "series": ["Core levels of the products of the adsorption of compounds of Mo on amorphous SiO₂ with 4.1 F per nm², changing the ligands", "Core levels of the products of the adsorption of MoOCl4 on amorphous SiO₂, changing how the surface is ended"], "slab": "The slab was cut from a glass that the learned potential PET-MAD-S 1.6 quenched from the melt, and that r²SCAN+rVV10 relaxed to zero stress. Its lower part is held, and the cut bonds there are capped with H or OH. That potential chose which silanols to condense, and annealed the top, and r²SCAN+rVV10 then chose among several forms. F took the place of every silanol's OH, and one Si bears two. Here its cell has 55 O, 29 Si, 6 H, 6 F, Mo and 4 Cl in all, on 1.45 nm², which makes 0.69 of the added species per nm². This is one patch of 1.5 nm² of one glass, whose sites differ from each other and from other patches'. It has strained small rings, and hollows about 5 Å deep. Its highest filled level lies at its back. The clean face is metastable, as a rearranged form of a slab of 95 atoms lies about 1.6 eV lower in r²SCAN+rVV10.", "definition": "A binding energy is the energy that takes one electron out of that atom's core shell, with the other electrons relaxed and the nuclei held, as in the main line of an X-ray photoelectron spectrum (XPS). It counts from the clean face's vacuum level, with the substrate's own lines held where they are on the clean face, as spectra are aligned in practice. A measured spectrum counts from the sample's Fermi level, and so lies several eV lower, so it's the distances between the lines here, the substrate's included, that compare with one. A shift is this line less the other, so that a positive one is a higher binding energy. Its initial-state part is the change in the depth of the shell's Kohn–Sham level without a hole, and its final-state part is the rest, which is negative where the hole is better screened. Satellites, multiplets and vibrations are left out.", "method": "Plane-wave PAW DFT in VASP 6.6.1, in r²SCAN, HSE06 and PBEsol, all on that one structure, with a cutoff of 450 eV, real-space projectors, Gaussian smearing of 0.05 eV, the Γ point, and the Coulomb kernel cut off across the vacuum. The PAW files are O, Si_GW, H, F, Mo_sv and Cl_GW. Each energy is the difference of two self-consistent total energies, with and without the hole (ΔSCF). The hole is spherical and has no spin, and the rest of the core is frozen. The runs have no spin. The electron leaves the slab. Our own classical correction turns the thin slab, with a hole in every cell, into a thick solid with one hole. It treats the hole as a charge in a layered dielectric (after Komsa and Pasquarello, Phys. Rev. Lett. 110, 095505, 2013), whose permittivity is the slab's own answer to a field in r²SCAN. With a hole the bands' fillings are held, with few or no empty bands, so VASP's warnings of too few bands and of their order are expected. The energy is minimised until a step gains under 3 meV, or for at most 16 steps (twice, if those still gain over 30), in PBEsol from the ground state's orbitals, and then in each other functional from the last one's. That aims at the state which grows out of the ground state, though where the hole pulls an empty level down, electrons can drift into it. Charges are Bader's, from critic2, and count the hole's own. They're only a rough guide to a shift, since a hole makes its atom's basin swell, and the border between two atoms of one element moves easily. So a species' gain of Bader electrons overstates what the hole draws from the slab, most of all where its atom is bonded to the surface. A bond here is a distance within about 0.4 Å of the sum of two covalent radii.", "scale": "", "known_errors": "Our lab check was on OH, water and small molecules on oxides, half of them on TiO₂. r²SCAN missed 14 measured shifts between two lines of one element in one sample by 0.30 eV on average, or 11% of their mean size (HSE06 by 0.31 eV and PBEsol by 0.29 eV), and by 1.1 at most, and had the right sign in 14 of the 14 of 0.2 eV or more. It missed 4 distances between lines of unlike elements by 0.34 eV on average, or 0.16% (HSE06 by 0.26 eV and PBEsol by 0.53 eV), and by 0.5 at most. That met our own marks. It had no case like this one, with such a species on this sort of substrate, so these values' errors may be larger. A transition metal's own line in a compound is less sure: r²SCAN missed 6 measured shifts of Ti, Cr, Fe and Co between gases by 0.45 eV on average, or 18% (HSE06 by 0.30 eV). The scale of Mo is set in a metallic crystal, and carries over to other materials less well. On such scales r²SCAN's binding energies of gases were off from measurements by -0.1 to +0.1 eV for Sn, -1.2 to -0.3 eV for Ti, -1.1 to -0.3 eV for Cr, +0.3 to +0.4 eV for Fe and +0.2 to +0.9 eV for Co (at most 0.3%), and no other element was tested. A distance between such a line and another element's has that error too, and shifts between like compounds should be surer. On the molecules by which we chose the PAW files, r²SCAN's shifts differed on average from those of all-electron PySCF, whose whole core relaxes, by 0.17 eV for Mo (3%; 4 molecules; 0.04 eV in the final-state part alone), 0.09 eV for Cl (3%; 7 molecules; 0.03 eV in the final-state part alone), 0.03 eV for O (2%; 8 molecules; 0.05 eV in the final-state part alone) and 0.18 eV for Si (7%; 6 molecules; 0.11 eV in the final-state part alone). In tests on a few insulators and semiconductors, a line moved by 0.03 eV on average and 0.16 at most with the holes twice as far apart, at the same coverage (21 holes, in PBEsol); by 0.03 eV on average and 0.10 at most with a thicker slab (9 holes, in PBEsol); by 0.01 eV on average and 0.08 at most with a finer k-mesh (15 holes, in PBEsol); by 0.03 eV on average and 0.13 at most with a cutoff of 600 eV and exact projectors (9 holes, in r²SCAN). Between our thin slabs of one compound, the distance of the substrate's own lines from each other varies by up to about 0.4 eV (0.7 in SrTiO₃). No shift of a surface species from a free molecule was checked against measurements, and such a one also has the error of the face's vacuum level. The lines are for this coverage, and include the field of the species in the other cells. In three PBEsol tests outside metals, a quarter of the coverage moved a line by 0.14 to 0.37 eV, or 14 to 27% of the species' change to the vacuum level. A line also depends on its structure: bonds 0.02 Å shorter moved one molecule's Hf 4f by 0.22 eV.", "substrate": {"about": "Its own lines are of a hole on one atom near the clean slab's middle, which is only 5 Å under its outermost atoms, moved by their initial-state shifts to the mean of that element's atoms there.", "binding_energy_eV": {"Si 2p3/2": {"r²SCAN": 109.51, "HSE06": 109.57, "PBEsol": 109.25}, "O 1s": {"r²SCAN": 538.8, "HSE06": 538.8, "PBEsol": 538.77}}, "standard_deviation_of_those_atoms'_levels_in_r²SCAN_eV": {"Si": 0.17, "O": 0.17}, "electronic_permittivity_in_the_slab's_middle_in_r²SCAN": 2.3, "change_of_the_vacuum_level_from_the_clean_face's_in_r²SCAN_eV": -0.01}, "lines": [{"line": "Mo 3d5/2", "atom": "Mo1", "which_is": "Mo in Cl3MoO, bonded to O and 3 Cl, and to O of the surface", "atoms_like_it_with_itself": 1, "bond_lengths_ang": {"O": [1.65], "Cl": [2.28, 2.29, 2.31], "surface O": [1.88]}, "height_over_the_clean_face's_outermost_heavy_atom_ang": 1.1, "rerun": "So r²SCAN and HSE06 were run again from r²SCAN's own ground state, which stops sooner, with less of that transfer, and those are the values here. Where a transfer is real, the first value may be the better one. PBEsol's correction for the images takes the new dipole too. At first r²SCAN gave 239.44 eV.", "doubt": "Its energy was slow to settle, probably as electrons drifted into a level that the hole pulls down. So every functional's value may include some or all of that transfer, and a measured line may be split, or lie higher. The functionals differ by over 1 eV, which is far more than usual.", "binding_energy_eV": {"r²SCAN": 239.59, "HSE06": 240.39, "PBEsol": 238.97}, "shifts": [{"from": "free MoOCl4's Mo bonded to O and 4 Cl", "eV": {"r²SCAN": -0.48, "HSE06": -0.4, "PBEsol": -0.56}, "initial-state_part_in_r²SCAN_eV": 0.2, "final-state_part_in_r²SCAN_eV": -0.68}], "in_r²SCAN": {"bader_charge_without_and_with_the_hole_e": [2.49, 2.14], "species'_gain_of_bader_electrons_with_the_hole": 0.33, "correction_for_the_hole's_images_already_included_eV": 2.41}}, {"line": "Cl 2p3/2", "atom": "Cl2", "which_is": "Cl, bonded to Si of the surface", "atoms_like_it_with_itself": 1, "bond_lengths_ang": {"surface Si": [2.04]}, "height_over_the_clean_face's_outermost_heavy_atom_ang": -1.7, "binding_energy_eV": {"r²SCAN": 206.06, "HSE06": 206.07, "PBEsol": 205.97}, "shifts": [{"from": "free MoOCl4's Cl bonded to Mo", "eV": {"r²SCAN": 0.27, "HSE06": 0.23, "PBEsol": 0.16}, "initial-state_part_in_r²SCAN_eV": 0.29, "final-state_part_in_r²SCAN_eV": -0.02}], "in_r²SCAN": {"bader_charge_without_and_with_the_hole_e": [-0.75, 0.02], "species'_gain_of_bader_electrons_with_the_hole": 0.18, "correction_for_the_hole's_images_already_included_eV": 2.19}}, {"line": "O 1s", "atom": "O3", "which_is": "O in Cl3MoO, bonded to Mo", "atoms_like_it_with_itself": 1, "bond_lengths_ang": {"Mo": [1.65]}, "height_over_the_clean_face's_outermost_heavy_atom_ang": 2.4, "binding_energy_eV": {"r²SCAN": 538.42, "HSE06": 538.58, "PBEsol": 538.37}, "shifts": [{"from": "the substrate's own line", "eV": {"r²SCAN": -0.38, "HSE06": -0.22, "PBEsol": -0.4}, "initial-state_part_in_r²SCAN_eV": 1.38, "final-state_part_in_r²SCAN_eV": -1.76}, {"from": "free MoOCl4's O bonded to Mo", "eV": {"r²SCAN": -0.7, "HSE06": -0.65, "PBEsol": -0.74}, "initial-state_part_in_r²SCAN_eV": -0.03, "final-state_part_in_r²SCAN_eV": -0.67}], "in_r²SCAN": {"bader_charge_without_and_with_the_hole_e": [-0.65, -0.44], "species'_gain_of_bader_electrons_with_the_hole": 0.22, "correction_for_the_hole's_images_already_included_eV": 2.43}}, {"line": "Cl 2p3/2", "atom": "Cl4", "which_is": "Cl in Cl3MoO, bonded to Mo", "atoms_like_it_with_itself": 3, "bond_lengths_ang": {"Mo": [2.29]}, "height_over_the_clean_face's_outermost_heavy_atom_ang": 1.5, "binding_energy_eV": {"r²SCAN": 205.23, "HSE06": 205.3, "PBEsol": 205.2}, "shifts": [{"from": "free MoOCl4's Cl bonded to Mo", "eV": {"r²SCAN": -0.56, "HSE06": -0.54, "PBEsol": -0.61}, "initial-state_part_in_r²SCAN_eV": 0.04, "final-state_part_in_r²SCAN_eV": -0.6}], "in_r²SCAN": {"bader_charge_without_and_with_the_hole_e": [-0.43, 0.13], "species'_gain_of_bader_electrons_with_the_hole": 0.16, "range_of_the_like_atoms'_initial-state_shifts_from_this_one_eV": [-0.08, 0.01], "correction_for_the_hole's_images_already_included_eV": 2.45}}, {"line": "Si 2p3/2", "atom": "Si5", "which_is": "surface Si bonded to 3 O, and to Cl of the species", "atoms_like_it_with_itself": 1, "bond_lengths_ang": {"O": [1.61, 1.61, 1.62], "species Cl": [2.04]}, "height_over_the_clean_face's_outermost_heavy_atom_ang": -3.3, "binding_energy_eV": {"r²SCAN": 109.4, "HSE06": 109.47, "PBEsol": 109.12}, "shifts": [{"from": "the substrate's own line", "eV": {"r²SCAN": -0.11, "HSE06": -0.1, "PBEsol": -0.13}, "initial-state_part_in_r²SCAN_eV": 0.18, "final-state_part_in_r²SCAN_eV": -0.29}], "in_r²SCAN": {"bader_charge_without_and_with_the_hole_e": [3.16, 3.22], "correction_for_the_hole's_images_already_included_eV": 2.14}}, {"line": "O 1s", "atom": "O6", "which_is": "surface O bonded to Si, and to Mo of the species", "atoms_like_it_with_itself": 1, "bond_lengths_ang": {"Si": [1.61], "species Mo": [1.88]}, "height_over_the_clean_face's_outermost_heavy_atom_ang": 0.1, "binding_energy_eV": {"r²SCAN": 538.02, "HSE06": 538.05, "PBEsol": 538.03}, "shifts": [{"from": "the substrate's own line", "eV": {"r²SCAN": -0.78, "HSE06": -0.75, "PBEsol": -0.74}, "initial-state_part_in_r²SCAN_eV": 0.29, "final-state_part_in_r²SCAN_eV": -1.07}], "in_r²SCAN": {"bader_charge_without_and_with_the_hole_e": [-1.31, -0.81], "correction_for_the_hole's_images_already_included_eV": 2.36}}], "agreement_of_the_functionals": {"shifts_whose_sign_they_agree_on": 6, "shifts_whose_sign_they_disagree_on": 0, "other_shifts_within_0.1_eV_of_zero_in_one_or_more": 1, "their_mean_span": "0.10 eV, or 21% of the shifts' mean size"}, "clean_face's_top_atoms'_binding_energies_in_r²SCAN_eV": ["Si bonded to F and 3 O, 1.6 Å deep: 109.78", "O bonded to 2 Si, 2.7 Å deep: 538.83", "Si bonded to 2 F and 2 O, 1.5 Å deep: 110.30", "Si bonded to 4 O, 2.1 Å deep: 109.64"], "structure": {"about": "In Å, with z along the outward normal. The atoms with lines are numbered, and the rest of the species and the slab's nearest atoms follow.", "cell_ang": [[12.048, 0.0, 0.0], [-0.184, 12.041, 0.0], [0.0, 0.0, 23.0]], "atoms": ["Mo1 0.00 0.00 0.00", "Cl2 -0.98 -1.97 -2.80", "O3 0.38 0.85 1.36", "Cl4 -2.02 -0.98 0.45", "Si5 0.23 -2.17 -4.44", "O6 -0.95 1.26 -1.03", "Cl 0.99 -2.01 0.43", "Cl 1.76 0.41 -1.45", "O -0.64 -2.58 -5.73", "O 0.94 -0.76 -4.71", "Si -1.78 1.91 -2.24", "O 1.31 -3.34 -4.15", "F -1.43 3.45 -2.34", "O -3.35 1.77 -1.94", "O -1.33 1.28 -3.65", "Si -2.20 -2.94 -5.94", "Si 2.43 -0.19 -4.97", "Si 1.96 -4.08 -2.84", "O -3.09 -1.90 -5.09", "O 3.42 -0.88 -3.90", "O 0.76 -4.54 -1.86", "F -4.19 -1.49 -2.18", "O 2.99 -3.00 -2.23"]}, "run_times": ["the ground state of a slab in VASP, in PBEsol and then r²SCAN and then HSE06, with its answer to a field (101 atoms): 1,315 s on 16 vCPUs (AMD EPYC).", "a core hole of a slab in VASP, in PBEsol and then r²SCAN and then HSE06, 6 runs (101 atoms): 463 to 873 s each on 16 vCPUs (AMD EPYC, Intel Xeon).", "a core hole of a slab in VASP, in r²SCAN and then HSE06 (101 atoms): 738 s on 16 vCPUs (AMD EPYC)."]}